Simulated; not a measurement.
{"formula": "K2LiNbO4", "space_group": "P2_1/c", "property": "electric field gradients and quadrupole couplings", "method": {"name": "r²SCAN", "program": "dft", "known_error": "In our tests on 74 crystals, 83 quadrupole couplings of various elements lay typically 10% from the measured ones, and within 25% four times in five, though small ones can be far off."}, "notes": ["The gradients are for atoms at rest. Vzz is the tensor's principal value of largest size. A coupling is the size of eQVzz/h, for the isotope's tabulated quadrupole moment Q (Stone, IAEA, INDC(NDS)-0833, 2021). A site's number counts its element's sites in the structure's order.", "The remaining notes are on the crystal's structure and ground state.", "In a wide-gap oxide of Ti, V, Nb, Ta, Mo or W, the gap in r²SCAN is typically 0 to 15% below the measured edge of absorption, by our tests."], "caution": "Some of these results are doubtful; see the notes after them.", "structure": {"cell": {"a": 5.728, "b": 8.417, "c": 10.808, "beta": 87.95}, "sites": [["K", "4e", 0.2533, 0.0122, 0.3779], ["K", "4e", 0.2154, 0.2614, 0.6331], ["Li", "4e", 0.216, -0.0083, 0.8247], ["Nb", "4e", 0.2986, 0.7148, 0.5921], ["O", "4e", 0.1001, 0.5696, 0.6684], ["O", "4e", 0.2836, 0.6998, 0.4213], ["O", "4e", 0.2303, 0.5727, 0.1297], ["O", "4e", 0.3964, 0.18, 0.8641]], "relaxed_in": "r²SCAN", "starting_structure": "a calculated one from the Materials Project"}, "values": {"sites": {"K1": {"Vzz_1e21_V_per_m2": 2.17, "asymmetry": 0.47, "isotope": "39K", "quadrupole_coupling_size_MHz": 3.17, "highest_NQR_line_MHz": 1.64}, "K2": {"Vzz_1e21_V_per_m2": -2.42, "asymmetry": 0.85, "isotope": "39K", "quadrupole_coupling_size_MHz": 3.52, "highest_NQR_line_MHz": 1.96}, "Li": {"Vzz_1e21_V_per_m2": 0.118, "asymmetry": 0.61, "isotope": "7Li", "quadrupole_coupling_size_MHz": 0.114, "highest_NQR_line_MHz": 0.06}, "Nb": {"Vzz_1e21_V_per_m2": -5.31, "asymmetry": 0.51, "Vzz_axis": "towards a neighbouring O", "isotope": "93Nb", "quadrupole_coupling_size_MHz": 41.1, "highest_NQR_line_MHz": 6.7}, "O1": {"Vzz_1e21_V_per_m2": 0.69, "asymmetry": 0.68, "isotope": "17O", "quadrupole_coupling_size_MHz": 0.428, "highest_NQR_line_MHz": 0.119}, "O2": {"Vzz_1e21_V_per_m2": -0.6, "asymmetry": 0.88, "isotope": "17O", "quadrupole_coupling_size_MHz": 0.373, "highest_NQR_line_MHz": 0.101}, "O3": {"Vzz_1e21_V_per_m2": -0.81, "asymmetry": 0.72, "isotope": "17O", "quadrupole_coupling_size_MHz": 0.503, "highest_NQR_line_MHz": 0.14}, "O4": {"Vzz_1e21_V_per_m2": 0.73, "asymmetry": 0.78, "isotope": "17O", "quadrupole_coupling_size_MHz": 0.449, "highest_NQR_line_MHz": 0.123}}}, "ground_state": {"method": "r²SCAN", "program": "dft", "energy_above_hull_meV_per_atom": 18, "magnetic_order": "none"}, "notes_on_the_results": {"notes": ["By Löwdin's projections, Nb's d orbitals hold 3.28 electrons, and dxy + dx²−y² − (dxz + dyz)/2 − dz² is −0.04, with z along the axis of Vzz. These counts move charge from anions to cations, so they compare only between sites with like neighbours, and to about 0.03 electron. A positive imbalance makes Vzz more positive, but uneven p orbitals, which aren't counted, often outweigh it.", "Where the asymmetry is near 1, Vzz's sign and axis say little.", "The remaining notes are on the crystal's structure and ground state.", "The crystal's relaxation moved far from the starting structure."]}, "run_times": {"this_property": ["r²SCAN single point with electric field gradients (32 atoms, 90 k-points): 12 s on 16 vCPUs (Intel Xeon).", "r²SCAN single point (32 atoms, 90 k-points): 24 s on 16 vCPUs (Intel Xeon).", "Together these used 9.6 vCPU-minutes."]}}